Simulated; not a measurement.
{"step": "Ta(HCl)(NH)Cl4* → Ta(NH)Cl4* + HCl*", "face": "ε-TaN(10-11)", "about": "Part of a network of reactions for the thermal atomic layer deposition of TaN on itself. The slab was cut from the crystal at rev-vdW-DF2's lattice (a = 5.210, c = 2.913 Å), and is 9.2 Å thick, with its lowest 58% of atoms held and N outermost. In rev-vdW-DF2 it had the lowest surface energy of 12 endings with the film's own formula, of 4 low-index faces that aren't polar, each in its smallest cell. In rev-vdW-DF2's tests of this slab with Cl, CO and an adatom, a finer k-mesh than the energies' moved an energy of adsorption by up to 0.02 eV (0.7%), a wider cell (where the site was the same) by 0.006 eV (0.3%), and more held layers by 0.03 eV (1.1%), where the percentages are of those energies' mean size. Vibrations are taken on a rigid slab, so by the reduced mass the stretch of a bond to one of its N, other than H's, can be a quarter or more too low. The film is taken to be this form of the crystal, though it may grow in another, or be amorphous.", "method": "Plane-wave PAW DFT in our DFT code. rev-vdW-DF2 made the structures and vibrations, from starts that learned potentials proposed, and r²SCAN+rVV10, optB88-vdW and RPBE are single points on those structures. optB88-vdW is close kin to rev-vdW-DF2, so their agreement shows little, and RPBE has no dispersion, so it binds large fragments too weakly. A star marks what is adsorbed. Each fragment is alone in its cell on a clean face, where a film that grows is crowded and rough. Energies are electronic, with no zero-point energy unless they say so. The slab is Ta48N48, with its lowest 56 atoms held, in a cell of 1.12 nm² by 27.5 Å, with a dipole correction. Its k-mesh is 2×2 shifted for structures and 3×3 shifted for energies, which are extrapolated from a Gaussian smearing of 0.2 eV. Each energy had a search for lower electronic states. rev-vdW-DF2's also tested for a magnet, and the other methods have spin only where it found one. Wavenumbers are with the slab held still, so by the reduced mass the stretch of a bond to one of its atoms is too low, by up to about half where that atom is much the lighter. Reactants and products are each at their lowest found, and apart, from runs that aren't among those timed here. Atoms count as bonded within 1.22 times the sum of their covalent radii plus 0.1 Å, and hollows of different stacking aren't told apart.", "search": "The learned potential PET-MAD began 36 scans and 80 guesses with the bonds half made, and refined the lowest, which it also tried at 24 other places. Another learned potential climbed from 32 copies of the lowest tops. DFT tried 2 of the lowest paths, and a lower one may exist. Moves between sites and conformers are taken to be faster than the step. One calculator jumped between all these structures, which is the likely cause of any warning on its trajectory's energy.", "known_errors": ["Against 15 barriers of small molecules on Ru, Rh, Ir and NiAl, derived from measurements (three are those of functionals that match molecular beams, one of them RPBE), the mean absolute error was 0.41 eV (46% of the mean size) in rev-vdW-DF2, 0.50 (55%) in r²SCAN+rVV10, 0.35 (39%) in optB88-vdW and 0.16 (18%) in RPBE. On average rev-vdW-DF2 put the 7 from the gas 0.56 eV (77%) too low, the 5 splittings on the surface 0.29 eV (31%) too low and the 3 recombinations 0.28 eV (22%) too high. In rev-vdW-DF2, 29 differences between them of over 0.2 eV (0.87 on average) were 58% off, and 86% had the right sign. So rev-vdW-DF2 missed our pass mark (0.2 eV and 25%, with differences under 50% off and 85% right in sign). RPBE met it. Trends between faces are barely tested. No measured case had a halogen, a precursor or a large ligand, or was on Mo or a silicide.", "In all 26 whole reactions that were checked against tabulated enthalpies (of metal halides, carbonyls and RuO₄), all four methods put the way from the gaseous precursor to the film too far uphill, by a mean 1.6 to 1.9 eV a molecule (47% to 57% of the mean size). Their spread doesn't show this error, and how it's shared among the steps is unknown.", "A random 162 steps were searched again on PET-MAD alone, about three times as hard and from another seed. In rev-vdW-DF2 its top was over 0.1 eV lower (about 14% of a typical barrier) in 24, and that much higher in 11. Only 10 of the lower ones were converged saddles that lead to the products, and those were at most 0.5 eV lower.", "As a test of the program alone, VASP made r²SCAN+rVV10 single points on the same structures for 1099 steps of smaller fragments without spin. Its barriers differed from our DFT code's by a mean 0.004 eV (0.6% of their mean size), and by at most 0.03."], "outcome": "The top is a saddle that was converged on DFT's forces, with a negative curvature along its mode. DFT relaxations from its two sides gave the structures before and after it. Those could stop at 0.05 eV/Å, so either may be a shelf and no true minimum.", "in_rev-vdW-DF2": {"apart": {"Ta(HCl)(NH)Cl4*": "Ta to 1 N and 3 Ta; Cl to 1 Ta (×3); N to 2 Ta", "Ta(NH)Cl4*": "Ta to 1 N and 2 Ta; Cl to 1 Ta (×3); N to 2 Ta"}, "along_the_path": {"before": {"eV_against_the_top_on_the_structures_mesh": -0.21, "parting_Ta1–Cl2_Å": 2.77, "bonded": "Ta to 1 N and 3 Ta; Cl to 2 Ta (×2); N to 3 Ta"}, "top": {"eV_against_the_top_on_the_structures_mesh": 0.0, "parting_Ta1–Cl2_Å": 3.95, "bonded": "Ta to 1 N and 3 Ta; Cl to 2 Ta (×2); N to 3 Ta"}, "after": {"eV_against_the_top_on_the_structures_mesh": -2.39, "parting_Ta1–Cl2_Å": 6.63, "bonded": "Ta to 1 N and 3 Ta; Cl to 2 Ta (×3); H to 1 N; N to 3 Ta"}}, "at_the_top": {"bonds_to_the_slab_Å": {"Ta1–N(s)": [2.22], "Ta1–Ta(s)": [2.9, 2.93, 3.61], "Cl6–Ta(s)": [2.54, 2.63], "Cl7–Ta(s)": [2.6, 2.66], "N8–Ta(s)": [2.19, 2.35, 2.57]}, "own_bonds_Å": {"Cl2–H3": 1.29, "Ta1–Cl4": 2.36, "Ta1–Cl5": 2.38, "Ta1–Cl6": 2.83, "Ta1–Cl7": 2.59, "Ta1–N8": 2.05, "N8–H9": 1.03}, "bader_charge_e": -1.47, "bader_charges_e": {"Ta1": 1.97, "Cl2": -0.28, "H3": 0.28, "Cl4": -0.57, "Cl5": -0.57, "Cl6": -0.66, "Cl7": -0.64, "N8": -1.38, "H9": 0.39}, "work_function_eV": {"clean": 4.28, "with_it": 4.54}, "d_band_centre_of_the_bonded_atoms_when_clean_eV": 0.94, "largest_move_of_a_slab_atom_Å": 0.13, "wavenumbers_cm-1": "32i 41 45 54 57 65 93 98 130 142 168 179 192 206 227 238 245 260 295 321 330 427 511 762 837 2814 3321", "structure_Å": "Ta1 0.00 0.00 1.47; Cl2 -2.20 -2.85 3.10; H3 -2.40 -2.87 4.38; Cl4 -0.76 1.81 2.79; Cl5 1.64 -0.23 3.18; Cl6 -2.81 0.03 1.15; Cl7 0.86 -2.43 1.25; N8 1.38 1.16 0.50; H9 2.04 1.57 1.18; Ta(s) -2.21 -0.95 -1.22; Ta(s) -0.26 1.77 -0.81; N(s) -0.22 -0.31 -0.72; Ta(s) 2.00 -0.88 -0.48; Ta(s) -3.48 1.81 -0.53; Ta(s) -0.30 -3.54 -0.87; Ta(s) 3.20 1.72 -1.22"}}, "notes": ["HCl* has no energy, as it relaxed to Cl* + H*.", "Past the top further bonds part, to give Ta(NH)Cl4* + Cl* + H*, so the path doesn't end at the equation's products, and any backward rate follows only from detailed balance."], "doubts": ["Some of these results are doubtful; see the notes after them."], "notes_on_the_results": {"doubts": ["Ta(NH)Cl4* is 0.61 eV higher in rev-vdW-DF2 in the lowest pose found with no bond past the usual limit."]}, "run_times": ["a search for a fragment's poses with the learned potential PET-MAD (105 atoms): 1,649 s on 16 vCPUs (Intel Xeon).", "a search for a step's saddles with the learned potential PET-MAD (105 atoms): 6,016 s on 16 vCPUs (Intel Xeon).", "rev-vdW-DF2 search for a saddle and its ends in our DFT code, with the learned potential PET-MAD choosing the steps, 2 runs (105 atoms): 2,105 to 7,548 s each on 16 vCPUs (AMD EPYC, Intel Xeon).", "rev-vdW-DF2 relaxation of a slab in our DFT code (96 atoms): 72 s on 16 vCPUs (AMD EPYC).", "rev-vdW-DF2 single point on a slab in our DFT code, with a search for lower electronic states, 3 runs (96 to 105 atoms): 88 to 806 s each on 16 vCPUs (AMD EPYC, Intel Xeon).", "r²SCAN+rVV10 single point on a slab in our DFT code, with a search for lower electronic states, 2 runs (96 to 105 atoms): 280 to 386 s each on 16 vCPUs (AMD EPYC).", "optB88-vdW single point on a slab in our DFT code, with a search for lower electronic states, 2 runs (96 to 105 atoms): 127 to 332 s each on 16 vCPUs (Intel Xeon).", "RPBE single point on a slab in our DFT code, with a search for lower electronic states, 2 runs (96 to 105 atoms): 103 to 107 s each on 16 vCPUs (AMD EPYC, Intel Xeon).", "searches for saddles and their ends with a learned potential, and not DFT (105 atoms): 48 s on one shared H100.", "rev-vdW-DF2 relaxation of a held top in our DFT code, with the learned potential PET-MAD choosing the steps (105 atoms): 285 s on 16 vCPUs (Intel Xeon).", "rev-vdW-DF2 force constants of an adsorbate by finite differences in our DFT code, 2 runs (105 atoms): 808 to 919 s each on 16 vCPUs (AMD EPYC, Intel Xeon)."]}